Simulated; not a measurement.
{"formula": "Sr6Al7O16", "space_group": "I-43d", "property": "lattice thermal conductivity", "of": {"temperature_K": 300}, "method": {"name": "the phonons' Boltzmann equation with three-phonon, four-phonon and isotope scattering but none by electrons, and wave-like tunnelling between branches, on forces from r²SCAN", "program": "The DFT code, phono3py 4.13 and FourPhonon 1.3, with our own scripts for the force constants and the isotopes' scattering", "known_error": "In our test on six metals, against the lattice's part in published calculations that have the electrons' scattering, three came within 15% and three were about 2 to 4 times too high, and four carbides and nitrides that we checked for their high values were 4 to 9 times too high. Our tests used an earlier version of our scripts."}, "notes": ["The crystal is taken as perfectly ordered, and any mixing of its elements on one kind of site, as in a solid solution, would usually lower the conductivity, and greatly if their masses differ widely.", "The conductivity is a mean over directions, for the perfect lattice as it is at 0 K, whether or not that survives to this temperature.", "The force constants were fitted to the forces in 26 randomly displaced supercells, without the long-range forces of Born charges, which need a gap.", "In r²SCAN the crystal has no gap, or one of under 0.1 eV. Heat that electrons carry, which is most of a good metal's, is left out, and so is their scattering of phonons. In our test, InAs, InSb and black phosphorus, whose calculated gaps are under 0.1 eV, came within 13% of their measured conductivities. Cu, TiC and θ-TaN came within 15% of the lattice's part in published calculations that have that scattering, but W was 4 times as high. Al was about 2 to 3.5 times as high as published even without it. TiN, HfN, TaC and NbC, which were checked for their high values, were 4 to 9 times as high as published lattice parts.", "The strongest bonds set the cubic forces' share, which says little of a loosely held atom.", "The carriers' medians are weighted by the heat that each mode carries, and that of the free path needn't be the product of the other two. These medians follow whichever modes still carry the heat, so more scattering can raise them.", "Branches are counted from the lowest at each wavevector.", "The phonons' mesh has 125 wavevectors, and a listed mode's share of the heat is that of all its equivalent wavevectors together. The modes nearest Γ also stand for the longer waves that the mesh misses, so their shares, and those of the lowest frequencies, depend on the mesh.", "Tunnelling between branches is in the conductivity, and is left out of the shares of the heat and of the medians.", "The grains' walls are taken to scatter every phonon.", "An element's sites are numbered in the order in which the structure lists them.", "The heat capacity and the diffusivity too are the vibrations' alone.", "The supercells' electrons are smeared by 0.2 eV, which weakens any anomaly that comes from the Fermi surface.", "Wavevectors q are in the reciprocal axes of the conventional cell."], "values": {"conductivity_W_per_m_K": null, "isotopically_pure_conductivity_W_per_m_K": null, "conductivity_in_100_nm_grains_W_per_m_K": 2.4, "frequency_below_which_heat_is_carried_in_100_nm_grains_cm-1": {"50%": 51, "90%": 147}, "percent_of_heat_by_the_lowest_three_branches_in_100_nm_grains": 77, "lattice_thermal_diffusivity_mm2_per_s": null, "isochoric_heat_capacity_MJ_per_m3_K": 1.88, "heat_carriers": null, "frequency_below_which_heat_is_carried_cm-1": {"50%": 40, "90%": 73}, "percent_of_heat_by_frequency_cm-1": {"0 to 40": 49, "40 to 60": 36, "60 to 80": 7, "80 to 100": 2, "100 to 120": 2, "120 to 140": 1, "over 140": 4}, "percent_of_heat_by_branch": {"1": 44, "2": 30, "3": 17, "4": 0, "5": 0, "6": 1, "7 to 174": 8}, "modes_that_carry_the_most_heat": [{"branch": 1, "at": "q = (1/5, 1/5, 0)", "equivalent_wavevectors": 12, "frequency_cm-1": 28, "speed_km_per_s": 3.5, "lifetime_ps": 120, "percent_of_heat": 25.0}, {"branch": 3, "at": "q = (1/5, 1/5, 0)", "equivalent_wavevectors": 12, "frequency_cm-1": 52, "speed_km_per_s": 6.3, "lifetime_ps": 23, "percent_of_heat": 15.4}, {"branch": 2, "at": "q = (1/5, 1/5, 0)", "equivalent_wavevectors": 12, "frequency_cm-1": 31, "speed_km_per_s": 3.9, "lifetime_ps": 56, "percent_of_heat": 14.4}, {"branch": 1, "at": "q = (2/5, 1/5, 1/5)", "equivalent_wavevectors": 24, "frequency_cm-1": 48, "speed_km_per_s": 3.3, "lifetime_ps": 29, "percent_of_heat": 7.8}, {"branch": 2, "at": "q = (2/5, 1/5, 1/5)", "equivalent_wavevectors": 24, "frequency_cm-1": 50, "speed_km_per_s": 3.4, "lifetime_ps": 20, "percent_of_heat": 5.8}, {"branch": 1, "at": "q = (2/5, 0, 0)", "equivalent_wavevectors": 6, "frequency_cm-1": 39, "speed_km_per_s": 3.3, "lifetime_ps": 59, "percent_of_heat": 4.6}, {"branch": 2, "at": "q = (2/5, 0, 0)", "equivalent_wavevectors": 6, "frequency_cm-1": 39, "speed_km_per_s": 3.3, "lifetime_ps": 59, "percent_of_heat": 4.6}, {"branch": 1, "at": "q = (3/5, 1/5, 0)", "equivalent_wavevectors": 24, "frequency_cm-1": 58, "speed_km_per_s": 2.8, "lifetime_ps": 16, "percent_of_heat": 2.8}], "heat_capacity_weighted_anharmonic_linewidth_percent_of_frequency": 2.0, "cubic_forces_at_classical_thermal_displacements_percent_of_harmonic": 16, "four_phonon_percent_of_heat_carrying_phonons_scattering": null, "tunnelling_percent_of_conductivity": null}, "structure": {"cell": {"a": 12.351}, "sites": [["Sr", "24d", 0.1068, 0, 0.25], ["Al", "12a", 0.375, 0, 0.25], ["Al", "16c", 0.2339, 0.2339, 0.2339], ["O", "16c", 0.0646, 0.0646, 0.0646], ["O", "48e", 0.0366, 0.0447, 0.6473]], "relaxed_in": "r²SCAN", "starting_structure": "a guess, made by putting other elements into another crystal's structure, and relaxing or resizing it with learned potentials"}, "ground_state": {"method": "r²SCAN", "program": "dft", "energy_above_hull_meV_per_atom": 0, "magnetic_order": "none"}, "notes_on_the_results": {"notes": ["The isotopes' scattering is by Tamura's formula, with each atom's density of modes from our own sum over 5,747 wavevectors, in place of phono3py's widths.", "The bulk crystal's conductivity isn't settled, since in the relaxation-time approximation it changes by 31% between a coarser mesh of phonons and this one. That goes for the figures that rest on it too, and the value in grains and the shares of the heat are only rough.", "The conductivity would be 3% higher without four-phonon scattering, and unchanged in the relaxation-time approximation.", "Our own correction for the longest sound waves, which phono3py's mesh samples poorly, gives 24% of the conductivity.", "Tunnelling isn't calculated again for the mean values without four-phonon scattering, with one isotope of each element and in grains, but is held at 0.63 W/(m K).", "By the fitted force constants, the lowest optical mode at Γ is 66 cm⁻¹, with 69% of its kinetic energy on Sr and 24% on O (12% on O1 and 12% on O2); and the lowest mode of the waves that double the cell, at N, is 64 cm⁻¹, moving the atoms mostly across the wavevector, with 64% of its kinetic energy on Sr, 22% on O (15% on O2) and 15% on Al.", "A separate calculation of its harmonic spectrum, by frozen waves, found no imaginary mode at its own wavevectors.", "The remaining notes are on the crystal's structure and ground state.", "The ground state's Fermi level lies about 0.9 eV above a gap of about 3.8 eV, with 2 electrons between them for every 58 atoms."]}, "run_times": {"this_property": ["Drawing of randomly displaced supercells: 4 s on 4 vCPUs (AMD EPYC).", "r²SCAN single point, 30 runs: from 74 s (232 atoms, 4 k-points) to 7.6 min (290 atoms, 12 k-points) on 16 vCPUs (AMD EPYC), summing to 96 min.", "phono3py and FourPhonon, phonon Boltzmann transport with three-phonon scattering and randomly sampled four-phonon processes, after a fit of force constants to given forces (58 atoms, 125 three-phonon q-points): 7.9 min on 16 vCPUs (AMD EPYC).", "Together these used 28 vCPU-hours."]}}